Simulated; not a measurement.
{"formula": "Sc3Cu3Sb4", "space_group": "I-43d", "property": "elastic stiffness", "method": {"name": "r²SCAN, from the stresses under strains of about 1% with the atoms relaxed, at 0 K", "program": "dft", "known_error": "In our tests of r²SCAN on semiconductors and insulators without moments, the bulk modulus was typically 6% from the measured one (167 crystals), and the shear modulus 4%, mostly too high (57). The strained cells have tetrahedra with Blöchl's correction."}, "notes": ["The constants are the independent ones, in Voigt's notation.", "The first three moduli are a polycrystal's, as Hill's means of Reuss's and Voigt's bounds, and they give the sound speeds and the Debye temperature. The hydrostatic bulk modulus is a single crystal's, in the limit of zero pressure. The minimum conductivity is Cahill's estimate of what vibrations alone would carry in the same solid fully disordered, at high temperature, and isn't the crystal's.", "An elastically stable crystal can still have unstable vibrations.", "The values leave out spin–orbit coupling."], "caution": "The crystal's structure or ground state is in some doubt; see the notes after the results.", "structure": {"cell": {"a": 9.282}, "sites": [["Sc", "12a", 0.375, 0, 0.25], ["Cu", "12b", 0.875, 0, 0.25], ["Sb", "16c", 0.0791, 0.0791, 0.0791]], "relaxed_in": "r²SCAN", "starting_structure": "a calculated one from the Alexandria database"}, "values": {"bulk_modulus_GPa": 86.8, "shear_modulus_GPa": 47.4, "young_modulus_GPa": 120, "poisson_ratio": 0.27, "elastically_stable": true, "elastic_constants_GPa": {"C11": 156, "C12": 51.9, "C44": 44.3}, "density_g_per_cm3": 6.75, "hydrostatic_bulk_modulus_GPa": 86.8, "bulk_modulus_bounds_GPa": [86.8, 86.8], "shear_modulus_bounds_GPa": [47.2, 47.5], "universal_anisotropy_index": 0.03, "bulk_over_shear_modulus": 1.83, "young_moduli_along_x_y_z_GPa": [131, 131, 131], "linear_compressibilities_along_x_y_z_per_TPa": [3.84, 3.84, 3.84], "longitudinal_sound_speed_km_per_s": 4.71, "transverse_sound_speed_km_per_s": 2.65, "mean_sound_speed_km_per_s": 2.95, "debye_temperature_K": 323, "minimum_lattice_thermal_conductivity_W_per_m_K": 0.76}, "ground_state": {"method": "r²SCAN", "program": "dft", "energy_above_hull_meV_per_atom": 50, "magnetic_order": "none"}, "notes_on_the_results": {"notes": ["The remaining notes are on the crystal's structure and ground state.", "The ground state's band edges weren't searched for again with spin–orbit coupling, so its gap with that may be too wide.", "In r²SCAN, a gap as narrow as this crystal's is often half the real one, or less."]}, "run_times": {"this_property": ["r²SCAN relaxation in a fixed cell for the elastic constants, 3 runs (20 atoms, 9×9×9 k-mesh): from 21 s (1 step) to 93 s (4 steps) on 16 vCPUs (AMD EPYC), summing to 3.2 min.", "r²SCAN single point for the elastic constants (20 atoms, 9×9×9 k-mesh): 20 s on 16 vCPUs (AMD EPYC).", "Together these used 57 vCPU-minutes."]}}